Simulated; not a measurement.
{"formula": "V4NiAuC2", "space_group": "P-6m2", "property": "plasma frequency and Fermi velocity", "method": {"name": "r²SCAN", "program": "The DFT code and BoltzTraP2 26.3.1", "known_error": "In our tests on 28 metals, its plasma frequencies missed the measured ones by 13% in the median and were mostly too high, most of all in the magnets Fe and FeSn, at 1.7 and 2.6 times the measured."}, "notes": ["BoltzTraP2 interpolated the bands from 1152 irreducible k-points. The sums over the Fermi surface are at 300 K, without spin–orbit coupling. The plasma frequency is Drude's, unscreened. All electrons are taken to have one mean free path λ, which isn't calculated. Correlations that make electrons heavier are left out.", "These are the figures of the magnetic order that is given, and can change much with that order."], "caution": "The crystal's structure or ground state is in some doubt; see the notes after the results.", "structure": {"cell": {"a": 2.887, "c": 12.833}, "sites": [["V", "2g", 0, 0, 0.3234], ["V", "2h", "1/3", "2/3", 0.1509], ["Ni", "1a", 0, 0, 0], ["Au", "1d", "1/3", "2/3", 0.5], ["C", "2i", "2/3", "1/3", 0.238]], "relaxed_in": "r²SCAN", "starting_structure": "a calculated one from the Open Quantum Materials Database"}, "values": {"plasma_frequency_eV": 3.42, "rms_fermi_velocity_1e5_m_per_s": 2.87, "resistivity_times_mean_free_path_1e-16_ohm_m2": 13.4, "lowest_plasma_frequency_eV": 3.27, "highest_plasma_frequency_eV": 3.49, "resistivity_times_mean_free_path_along_best_axis_1e-16_ohm_m2": 11.9, "resistivity_times_mean_free_path_along_worst_axis_1e-16_ohm_m2": 18.1, "spin_polarisation_of_current_percent": 4}, "ground_state": {"method": "r²SCAN", "program": "dft", "energy_above_hull_meV_per_atom": 83, "magnetic_order": "ferromagnetic", "kind_of_order_is_decided_in_this_method": false}, "notes_on_the_results": {"notes": ["The plasma frequency is 3.49 eV in the ab plane and 3.27 along c, with a root mean square of 3.42.", "The resistivity times λ is 11.9 × 10⁻¹⁶ Ω m² in the ab plane and 18.1 along c, with a harmonic mean of 13.4.", "The mean plasma frequency is 2.47 eV for the majority spin and 2.37 eV for the minority spin, which add in squares. In these sums the two spins have 0.28 and 0.35 states per eV and atom, with root-mean-square velocities of 3.08 and 2.68 × 10⁵ m/s. With one relaxation time, the current's spin polarisation is 4%, in favour of the majority spin.", "The remaining notes are on the crystal's structure and ground state.", "The magnetic order is undecided, since the lowest states are too close to rank with confidence. DFT often gives a metal weak moments that the real one lacks, so this one's may not be real."]}, "run_times": {"this_property": ["r²SCAN single point with band energies, 8 runs (8 atoms, 1,156 k-points, spin-polarised): from 13 s (bands at 90 k-points) to 32 s (bands at 168 k-points) on 16 vCPUs, summing to 2.9 min.", "BoltzTraP2, band interpolation and Boltzmann transport, 4 runs (8 atoms): from 8 s (12 bands, 90 irreducible k-points) to 21 s (14 bands, 1,152 irreducible k-points) on 4 vCPUs (AMD EPYC), summing to 51 s.", "Together these used 50 vCPU-minutes."]}}